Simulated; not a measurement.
{"series": "Guests making the same hops into vacancies of amorphous Ni₅₀Ta₅₀, in which only the guest changes", "guest": "Mo", "host": "amorphous Ni₅₀Ta₅₀", "what": "One Mo atom on a site of Ni or Ta, hopping into a vacancy of that site's element beside it. A real glass needn't diffuse by vacancies, which can close up, above all when it's warm.", "method": "Plane-wave PAW DFT in our DFT code, in neutral cells at the host's own lattice, with a Gaussian smearing of 0.1 eV and no vibrational terms. r²SCAN relaxed the atoms to about 0.025 eV/Å, and ran climbing-image elastic bands to 0.06, at the one k-point (¼, ¼, ¼) and without the program's default test that a top has only one unstable direction. Its energies are single points with a search for lower electronic states, on a shifted 2×2×2 mesh, with a smooth cutoff centred on 510 eV, and are extrapolated to no smearing. PBEsol and RPBE have the same structures, scaled to the host's volume in that functional, with no relaxation or search of their own, so a very low barrier can come out negative. They start from r²SCAN's state, or for a foreign guest from V to Ni afresh, with a moment on it.", "search": "The learned potential PET-MAD-S 1.6 tried 96 random vacancies, each with up to three of its nearest like atoms. 76 stayed open at both ends of a hop with a barrier, and each took its easiest such hop. r²SCAN ran 12 of them for the host's own atom, and these are among those that it confirmed. So they aren't a fair sample of all its sites, and probably favour that atom over a guest. A guest starts from that atom's band. The potential also relaxed three bowed paths for it, and r²SCAN ran the lowest that went another way, if that was about as low. Other neighbours' hops, and the vacancy's way back round the guest, weren't tried.", "definitions": "The substitution energy is that of exchanging a host atom for the guest, with both elements as reservoirs. It and the binding count from any lower state to which the host relaxed once its atom was put back (host_settled_by_eV). A vacancy's formation energy is against its own element too. The binding is positive where the guest makes the vacancy cheaper to form. The barrier is the path's top over its start. The activation over the host's own atom is the guest's barrier, less that atom's on the same hop and less the binding. An element's reference is its crystal, relaxed in each functional: body-centred cubic Mo; face-centred cubic Ni (μB an atom: 0.7 in r²SCAN, 0.6 in PBEsol, 0.7 in RPBE); body-centred cubic Ta. A rate is (kT/h) exp(−barrier/kT), with that prefactor assumed, for a guest that is already at the start. It ignores the hop back, and so is no rate of diffusion. Neighbours lie within 0.45 Å of the sum of the two covalent radii. Charges and volumes are Bader's, and are null where the program warned of unstable basins at or beside the guest, and for Be, whose charges proved erratic. Moments are Hirshfeld's, and in a host that is otherwise no magnet a small one on the cell alone may be an artefact. atoms_near lists those within 3.6 Å of the guest, by their x, y and z from it in Å. band is at the one k-point, and gives each image's distance of the guest from its start in Å, and its energy in eV. Of the other bands, an unfinished one was usually stopped as too high, so its top is no saddle, and one to no well ends under 0.05 eV below its top. band's_warnings are the program's own codes. estimated_change_at_a_relaxed_volume_eV comes from the pressures and the bulk modulus, and isn't included in any value.", "lab_check": "This missed its check. In 14 cases in glasses of metals alone, changes between guests in the main method's mean activation over the host's own atom were set against those in measured activation energies of diffusion (Hahn et al., 1987; Dörner and Mehrer, 1991; Sharma et al., 1994; Faupel et al., 2003). They were off by a mean of 0.28 eV, or 99% of their measured size, and 3 of the 6 over 0.3 eV had the right sign. No barrier, binding, substitution energy or vacancy's energy was checked by itself.", "known_errors": "Sites differ, and one guest's barriers in one host scatter by a median 60% of their mean. A missed path leaves a barrier too high. Twice as many bowed paths from another seed moved 48 barriers by a mean of 0.000 eV (0.0% of their mean size). Going from the one k-point to the mesh moved 1309 barriers of voids and vacancies by a mean of 0.05 eV (5% of their mean size), and a 3×3×3 mesh then moved 16 voids' barriers by a mean of 0.02 eV (1% of their mean size). VASP's r²SCAN, on the same structures, differed from 23 barriers by a mean of 0.005 eV (0.5% of their mean size). The test of a top's order left 13 voids' barriers unchanged, 12 of them in metallic glasses. Three more, in trial cells of nitrides, gave no comparison, as the repeat found a lower start. No larger cell was tried.", "the_host": {"cells": "3 periodic cells with no surface, chosen from four or five for a low energy and no strong Bragg peak, though so small a cell can be partly ordered or demixed. Learned potentials quenched them from the melt (NEP89, under 1 GPa, at about 2 and 8 K/ps). The learned PET-MAD-S 1.6 annealed each briefly and kept whichever of 450 or more local disturbances, swaps of unlike atoms among them, lowered it, and r²SCAN relaxed it to about zero stress. Such a glass can still settle further, and a deposited film can be more porous, less pure or crystalline.", "atoms_in_a_cell": {"Ni": 50, "Ta": 50}, "in_r²SCAN_without_spin": {"density_g_cm3": 13.91, "one_cell's_rough_bulk_modulus_GPa": 230, "states_at_the_Fermi_level_per_eV_and_atom": 0.83, "mean_Bader_charges_e": {"Ni": -0.81, "Ta": 0.81}}}, "over_the_hops": {"on_Ni_sites": {"substitution_energy_eV": {"count": 2, "mean": {"r²SCAN": 1.1, "PBEsol": 1.09, "RPBE": 1.01}, "r²SCAN's_range": [1.1, 1.1], "r²SCAN's_standard_error": 0.0, "methods'_agreement_beyond_0.05_eV": {"on_each_member's_sign": {"agree": 2, "disagree": 0}, "on_each_pair's_order": {"agree": 0, "disagree": 0, "too_close_to_tell": 1}}}, "binding_to_the_vacancy_eV": {"count": 2, "mean": {"r²SCAN": 0.23, "PBEsol": 0.24, "RPBE": 0.21}, "r²SCAN's_range": [0.19, 0.27], "r²SCAN's_standard_error": 0.04, "methods'_agreement_beyond_0.05_eV": {"on_each_member's_sign": {"agree": 2, "disagree": 0}, "on_each_pair's_order": {"agree": 0, "disagree": 0, "too_close_to_tell": 1}}}, "barrier_eV": {"count": 1, "mean": {"r²SCAN": 2.22, "PBEsol": 2.29, "RPBE": 2.05}, "methods'_agreement_beyond_0.05_eV": {"on_each_member's_sign": {"agree": 1, "disagree": 0}}}, "activation_over_the_host's_own_atom_eV": {"count": 1, "mean": {"r²SCAN": -0.09, "PBEsol": -0.06, "RPBE": -0.05}, "methods'_agreement_beyond_0.05_eV": {"on_each_member's_sign": {"agree": 1, "disagree": 0}}}}, "on_Ta_sites": {"substitution_energy_eV": {"count": 2, "mean": {"r²SCAN": 0.09, "PBEsol": 0.07, "RPBE": 0.09}, "r²SCAN's_range": [-0.03, 0.21], "r²SCAN's_standard_error": 0.12, "methods'_agreement_beyond_0.05_eV": {"on_each_member's_sign": {"agree": 1, "disagree": 0, "too_close_to_tell": 1}, "on_each_pair's_order": {"agree": 1, "disagree": 0}}}, "binding_to_the_vacancy_eV": {"count": 2, "mean": {"r²SCAN": -0.5, "PBEsol": -0.48, "RPBE": -0.43}, "r²SCAN's_range": [-0.55, -0.45], "r²SCAN's_standard_error": 0.05, "methods'_agreement_beyond_0.05_eV": {"on_each_member's_sign": {"agree": 2, "disagree": 0}, "on_each_pair's_order": {"agree": 1, "disagree": 0}}}, "barrier_eV": {"count": 2, "mean": {"r²SCAN": 0.3, "PBEsol": 0.26, "RPBE": 0.32}, "r²SCAN's_range": [0.14, 0.46], "r²SCAN's_standard_error": 0.16, "methods'_agreement_beyond_0.05_eV": {"on_each_member's_sign": {"agree": 2, "disagree": 0}, "on_each_pair's_order": {"agree": 1, "disagree": 0}}}, "activation_over_the_host's_own_atom_eV": {"count": 2, "mean": {"r²SCAN": 0.6, "PBEsol": 0.6, "RPBE": 0.54}, "r²SCAN's_range": [0.44, 0.76], "r²SCAN's_standard_error": 0.16, "methods'_agreement_beyond_0.05_eV": {"on_each_member's_sign": {"agree": 2, "disagree": 0}, "on_each_pair's_order": {"agree": 1, "disagree": 0}}}}}, "hops": [{"hop": 1, "cell": 1, "between_sites_of": "Ni", "no_barrier": "From both sites the guest relaxed to within 1 Å of one place, so it makes no hop between them.", "substitution_energy_eV": {"r²SCAN": 1.1, "PBEsol": 1.08, "RPBE": 0.96}, "binding_to_the_vacancy_eV": {"r²SCAN": 0.27, "PBEsol": 0.26, "RPBE": 0.2}, "barrier_of_the_host's_own_atom_eV": {"r²SCAN": 0.93, "PBEsol": 0.86, "RPBE": 0.83}, "vacancy's_formation_energy_with_no_guest_eV": {"r²SCAN": 1.58, "PBEsol": 1.68, "RPBE": 1.55}, "in_r²SCAN": {"with_no_vacancy": {"distance_from_the_site_Å": 0.2, "neighbours": {"Ni": {"count": 3, "shortest_Å": 2.45, "mean_Å": 2.67}, "Ta": {"count": 9, "shortest_Å": 2.6, "mean_Å": 2.84}}, "charge_e": -0.52, "volume_Å³": 16.9, "moment_μB": 0.0}, "at_the_start": {"neighbours": {"Ni": {"count": 1, "shortest_Å": 2.72, "mean_Å": 2.72}, "Ta": {"count": 9, "shortest_Å": 2.53, "mean_Å": 2.86}}, "charge_e": -0.6, "volume_Å³": 18.9, "moment_μB": 0.0, "atoms_near": "Ta -0.02 -2.42 0.75; Ta 0.02 1.06 -2.34; Ta -2.23 -0.29 1.45; Ni -0.45 1.53 2.21; Ta 2.50 0.98 -0.83; Ta 1.90 0.34 2.11; Ta -1.94 2.11 -0.06; Ta 1.41 -1.53 -2.00; Ta 1.00 2.78 0.29; Ni 2.96 -1.41 0.31"}}}, {"hop": 2, "cell": 1, "between_sites_of": "Ni", "barrier_eV": {"r²SCAN": 2.22, "PBEsol": 2.29, "RPBE": 2.05}, "end_over_start_eV": {"r²SCAN": 2.09, "PBEsol": 2.2, "RPBE": 1.93}, "substitution_energy_eV": {"r²SCAN": 1.1, "PBEsol": 1.1, "RPBE": 1.05}, "binding_to_the_vacancy_eV": {"r²SCAN": 0.19, "PBEsol": 0.22, "RPBE": 0.22}, "activation_over_the_host's_own_atom_eV": {"r²SCAN": -0.09, "PBEsol": -0.06, "RPBE": -0.05}, "barrier_of_the_host's_own_atom_eV": {"r²SCAN": 2.12, "PBEsol": 2.13, "RPBE": 1.87}, "vacancy's_formation_energy_with_no_guest_eV": {"r²SCAN": 0.81, "PBEsol": 0.81, "RPBE": 0.8}, "log10_of_the_hop's_rate_per_s": {"100 °C": {"r²SCAN": -17.1, "PBEsol": -18.0, "RPBE": -14.7, "spread": 3.3}, "400 °C": {"r²SCAN": -3.5, "PBEsol": -4.0, "RPBE": -2.2, "spread": 1.8}}, "in_r²SCAN": {"with_no_vacancy": {"distance_from_the_site_Å": 0.5, "neighbours": {"Ni": {"count": 6, "shortest_Å": 2.43, "mean_Å": 2.61}, "Ta": {"count": 7, "shortest_Å": 2.69, "mean_Å": 2.95}}, "charge_e": 0.04, "volume_Å³": 15.7, "moment_μB": 0.0}, "at_the_start": {"neighbours": {"Ni": {"count": 5, "shortest_Å": 2.46, "mean_Å": 2.62}, "Ta": {"count": 7, "shortest_Å": 2.65, "mean_Å": 2.91}}, "charge_e": -0.17, "volume_Å³": 16.8, "moment_μB": 0.0, "atoms_near": "Ni -1.43 1.79 -0.89; Ni 1.30 -1.57 -1.42; Ni -2.34 0.28 0.83; Ta -0.49 1.51 2.11; Ta 1.73 -1.64 1.22; Ta 1.06 1.06 -2.33; Ni 2.71 0.38 -0.63; Ni -1.42 0.04 -2.47; Ta -1.02 -2.51 -0.96; Ta -0.99 -1.90 1.98; Ta 2.26 1.47 1.75; Ta 0.93 3.14 -0.12"}, "at_the_top": {"neighbours": {"Ni": {"count": 2, "shortest_Å": 2.72, "mean_Å": 2.8}, "Ta": {"count": 8, "shortest_Å": 2.44, "mean_Å": 2.73}}, "charge_e": -0.71, "volume_Å³": 18.1, "moment_μB": 0.0, "atoms_near": "Ta -1.03 2.12 -0.63; Ta 1.54 -1.67 -1.09; Ta -0.34 -0.45 2.54; Ta -1.37 -2.23 -0.12; Ta 1.96 1.64 -0.77; Ni -2.02 -0.19 -1.81; Ta 2.40 -0.25 1.53; Ni 0.74 -2.47 1.27; Ta -2.84 -0.25 0.94; Ta 0.65 2.25 2.04; Ni -1.90 1.93 2.15"}, "moving_most_across_the_top": "the guest", "at_the_end": {"neighbours": {"Ni": {"count": 3, "shortest_Å": 2.87, "mean_Å": 2.92}, "Ta": {"count": 8, "shortest_Å": 2.44, "mean_Å": 2.69}}, "charge_e": -0.86, "volume_Å³": 18.1, "moment_μB": 0.0}, "jump_Å": 2.66, "neighbours_left_behind": 7, "other_atoms_that_moved_over_1_Å": ["Ni 1.1"], "band": [[0.0, 0.0], [0.2, 0.1], [0.5, 0.64], [1.1, 1.44], [1.7, 1.75], [1.8, 1.75], [1.9, 1.94], [2.3, 2.24], [2.7, 2.06]], "moved_with_spin": false, "rise_in_the_cell's_pressure_from_start_to_top_GPa": 1.08, "estimated_change_at_a_relaxed_volume_eV": {"barrier": 0.01}}}, {"hop": 3, "cell": 2, "between_sites_of": "Ta", "barrier_eV": {"r²SCAN": 0.14, "PBEsol": 0.12, "RPBE": 0.17}, "end_over_start_eV": {"r²SCAN": -0.09, "PBEsol": -0.13, "RPBE": -0.06}, "substitution_energy_eV": {"r²SCAN": -0.03, "PBEsol": -0.04, "RPBE": -0.01}, "binding_to_the_vacancy_eV": {"r²SCAN": -0.55, "PBEsol": -0.52, "RPBE": -0.48}, "activation_over_the_host's_own_atom_eV": {"r²SCAN": 0.44, "PBEsol": 0.46, "RPBE": 0.39}, "barrier_of_the_host's_own_atom_eV": {"r²SCAN": 0.25, "PBEsol": 0.17, "RPBE": 0.26}, "vacancy's_formation_energy_with_no_guest_eV": {"r²SCAN": 1.51, "PBEsol": 1.63, "RPBE": 1.46}, "log10_of_the_hop's_rate_per_s": {"100 °C": {"r²SCAN": 10.9, "PBEsol": 11.3, "RPBE": 10.6, "spread": 0.7}, "400 °C": {"r²SCAN": 12.1, "PBEsol": 12.3, "RPBE": 11.9, "spread": 0.4}}, "in_r²SCAN": {"with_no_vacancy": {"distance_from_the_site_Å": 0.1, "neighbours": {"Ni": {"count": 4, "shortest_Å": 2.48, "mean_Å": 2.71}, "Ta": {"count": 10, "shortest_Å": 2.52, "mean_Å": 3.0}}, "charge_e": -0.23, "volume_Å³": 16.7, "moment_μB": 0.0}, "at_the_start": {"neighbours": {"Ni": {"count": 4, "shortest_Å": 2.52, "mean_Å": 2.72}, "Ta": {"count": 8, "shortest_Å": 2.76, "mean_Å": 2.97}}, "charge_e": -0.12, "volume_Å³": 18.4, "moment_μB": 0.0, "atoms_near": "Ni -1.25 -2.19 -0.03; Ni -1.93 1.26 -1.19; Ta -0.22 2.75 -0.12; Ni 2.06 1.82 -0.32; Ta -1.44 -0.67 2.32; Ta 1.13 -2.23 1.41; Ta 2.81 -0.54 -0.29; Ta 0.92 -2.05 -1.84; Ta 1.24 0.37 2.63; Ni -2.33 1.52 1.15; Ta -1.78 -1.27 -2.43; Ta -3.31 -0.63 -0.16"}, "at_the_top": {"neighbours": {"Ni": {"count": 4, "shortest_Å": 2.53, "mean_Å": 2.76}, "Ta": {"count": 7, "shortest_Å": 2.54, "mean_Å": 3.03}}, "charge_e": 0.06, "volume_Å³": 18.0, "moment_μB": 0.0, "atoms_near": "Ni -2.25 1.09 -0.36; Ta 0.64 -2.17 -1.16; Ni 1.88 1.75 0.46; Ta -0.47 2.54 0.73; Ni -1.51 -2.12 0.71; Ta 2.57 -0.67 0.56; Ta -2.17 -1.44 -1.74; Ni 1.76 -0.22 -2.67; Ta 0.80 -2.32 2.12; Ni -1.16 2.73 -1.71; Ta -1.66 -0.62 2.93; Ni -1.85 0.69 -2.82; Ta 1.00 0.31 3.28"}, "moving_most_across_the_top": "the guest", "at_the_end": {"neighbours": {"Ni": {"count": 7, "shortest_Å": 2.55, "mean_Å": 2.76}, "Ta": {"count": 6, "shortest_Å": 2.64, "mean_Å": 2.92}}, "charge_e": 0.2, "volume_Å³": 16.9, "moment_μB": 0.0}, "jump_Å": 1.89, "neighbours_left_behind": 6, "other_atoms_that_moved_over_1_Å": [], "band": [[0.0, 0.0], [0.3, 0.04], [0.6, 0.07], [0.8, 0.07], [1.2, 0.02], [1.6, -0.13], [1.9, -0.2]], "moved_with_spin": false, "rise_in_the_cell's_pressure_from_start_to_top_GPa": -0.29, "estimated_change_at_a_relaxed_volume_eV": {"barrier": -0.02}}}, {"hop": 4, "cell": 3, "between_sites_of": "Ta", "barrier_eV": {"r²SCAN": 0.46, "PBEsol": 0.4, "RPBE": 0.48}, "end_over_start_eV": {"r²SCAN": -0.79, "PBEsol": -0.85, "RPBE": -0.72}, "substitution_energy_eV": {"r²SCAN": 0.21, "PBEsol": 0.18, "RPBE": 0.19}, "binding_to_the_vacancy_eV": {"r²SCAN": -0.45, "PBEsol": -0.44, "RPBE": -0.38}, "activation_over_the_host's_own_atom_eV": {"r²SCAN": 0.76, "PBEsol": 0.75, "RPBE": 0.69}, "barrier_of_the_host's_own_atom_eV": {"r²SCAN": 0.15, "PBEsol": 0.1, "RPBE": 0.17}, "vacancy's_formation_energy_with_no_guest_eV": {"r²SCAN": 2.99, "PBEsol": 3.06, "RPBE": 2.75}, "log10_of_the_hop's_rate_per_s": {"100 °C": {"r²SCAN": 6.7, "PBEsol": 7.4, "RPBE": 6.4, "spread": 1.0}, "400 °C": {"r²SCAN": 9.7, "PBEsol": 10.1, "RPBE": 9.5, "spread": 0.6}}, "in_r²SCAN": {"with_no_vacancy": {"distance_from_the_site_Å": 0.1, "neighbours": {"Ni": {"count": 5, "shortest_Å": 2.49, "mean_Å": 2.64}, "Ta": {"count": 8, "shortest_Å": 2.6, "mean_Å": 2.97}}, "charge_e": -0.07, "volume_Å³": 16.2, "moment_μB": 0.0}, "at_the_start": {"neighbours": {"Ni": {"count": 5, "shortest_Å": 2.47, "mean_Å": 2.6}, "Ta": {"count": 7, "shortest_Å": 2.64, "mean_Å": 3.01}}, "charge_e": 0.14, "volume_Å³": 17.4, "moment_μB": 0.0, "atoms_near": "Ni 1.27 1.52 1.47; Ni -1.41 -0.78 -1.92; Ni 0.12 -2.44 -0.78; Ta -2.58 -0.33 0.48; Ni 0.64 2.55 -0.71; Ni 0.20 0.93 -2.56; Ta 1.87 -1.88 1.12; Ta -1.19 2.00 1.71; Ta -1.81 1.93 -1.31; Ta -0.85 -2.53 1.62; Ta 0.57 -0.12 3.13; Ta 0.75 -1.37 -3.00; Ni -2.11 -0.58 2.76"}, "at_the_top": {"neighbours": {"Ni": {"count": 7, "shortest_Å": 2.39, "mean_Å": 2.76}, "Ta": {"count": 8, "shortest_Å": 2.66, "mean_Å": 3.34}}, "charge_e": 0.49, "volume_Å³": 17.7, "moment_μB": 0.0, "atoms_near": "Ni 0.23 1.62 1.75; Ni -0.70 0.97 -2.28; Ni -0.90 -2.38 -0.42; Ta 0.98 -1.97 1.49; Ni -0.35 2.62 -0.41; Ni -2.33 -0.68 -1.58; Ni 1.50 -2.32 -1.10; Ta -0.27 -1.38 -2.73; Ni 2.16 2.34 0.47; Ta 2.54 0.39 2.16; Ta -0.38 -0.11 3.36; Ni 3.19 -1.30 0.47; Ta -2.72 1.93 -1.00; Ta -2.18 1.94 1.97; Ta -3.51 -0.35 0.69"}, "moving_most_across_the_top": "the guest", "at_the_end": {"neighbours": {"Ni": {"count": 8, "shortest_Å": 2.54, "mean_Å": 2.71}, "Ta": {"count": 6, "shortest_Å": 2.79, "mean_Å": 3.13}}, "charge_e": 0.46, "volume_Å³": 16.5, "moment_μB": 0.0}, "jump_Å": 2.4, "neighbours_left_behind": 7, "other_atoms_that_moved_over_1_Å": [], "band": [[0.0, 0.0], [0.4, 0.22], [1.0, 0.54], [1.5, 0.37], [2.0, -0.23], [2.3, -0.66], [2.4, -0.73]], "moved_with_spin": false, "rise_in_the_cell's_pressure_from_start_to_top_GPa": -0.36, "estimated_change_at_a_relaxed_volume_eV": {"barrier": -0.02}}}], "run_times": ["r²SCAN relaxations and elastic bands in our DFT code, for a hop into a vacancy, 3 runs (99 atoms): 31 to 48 s each on one H100.", "searches for lower electronic states, and single points in r²SCAN, PBEsol and RPBE, in our DFT code, 14 runs (99 to 100 atoms): 53 to 198 s each on one H200.", "a search for paths on the learned potential PET-MAD-S 1.6, 4 runs (99 atoms): 314 to 555 s each on 4 vCPUs (AMD EPYC, Intel Xeon).", "r²SCAN relaxations and elastic bands in our DFT code, for a hop into a vacancy, 5 runs (99 atoms): 23 to 46 s each on one H200.", "r²SCAN relaxations in our DFT code, of a guest on the host's site, 4 runs (100 atoms): 264 to 363 s each on 8 vCPUs (AMD EPYC).", "r²SCAN relaxation of an element's crystal in our DFT code, 3 runs (1 atoms): 7 to 11 s each on 8 vCPUs (AMD EPYC).", "PBEsol relaxation of an element's crystal in our DFT code, 3 runs (1 atoms): 7 to 8 s each on 8 vCPUs (AMD EPYC).", "RPBE relaxation of an element's crystal in our DFT code, 3 runs (1 atoms): 6 to 9 s each on 8 vCPUs (AMD EPYC).", "searches for lower electronic states, and single points in r²SCAN, PBEsol and RPBE, in our DFT code (100 atoms): 60 s on one H100."]}